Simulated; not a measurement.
{"formula": "Tm3Ir4Ge13", "space_group": "Pm-3n", "property": "Bader charges", "method": {"name": "r²SCAN, with Bader's analysis of the density", "program": "our DFT code", "known_error": "In our tests on ten compounds of lanthanides with 4f in the core, our DFT code's charge on the lanthanide was 0.03 to 0.08 e higher than VASP's, and no other element's differed by more."}, "notes": ["Sites are numbered by element in the order of the structure's list, and are given only where an element's atoms differ by 0.05 e or more.", "A Bader charge is not an oxidation state: in a salt it's usually smaller, and in an alloy it also counts how the atoms share the space.", "Our own script averages the atoms' charges, and gives any maximum of the density on a bond between two like atoms of a non-metal or metalloid to those atoms.", "Electrons between the atoms, as in an electride, count as an atom's unless the density has a maximum there.", "The values leave out spin–orbit coupling.", "The remaining notes are on the crystal's structure and ground state.", "Tm is calculated as trivalent, with its 4f electrons held in the core, so their moment and levels are left out. Its PAW file is pslibrary's, regenerated with an added f projector that was set by agreement with VASP.", "The ground state's values with spin–orbit coupling are our DFT code's without it, plus the changes that VASP finds in r²SCAN, since our DFT code can't add it with our PAW files that hold 4f electrons in the core."], "values": {"mean_charges_e": {"Tm": 1.7, "Ir": -1.2, "Ge": -0.02}, "charges_of_unlike_sites_e": {"Ge1": -0.14, "Ge2": -0.01}, "mean_basin_volumes_Å3": {"Tm": 14.8, "Ir": 20.6, "Ge": 17.7}}, "structure": {"cell": {"a": 8.937}, "sites": [["Tm", "6c", 0.25, 0, 0.5], ["Ir", "8e", 0.25, 0.25, 0.25], ["Ge", "2a", 0, 0, 0], ["Ge", "24k", 0, 0.1439, 0.3077]], "relaxed_in": "r²SCAN", "starting_structure": "a calculated one from the Materials Project"}, "ground_state": {"method": "r²SCAN", "program": "our DFT code", "energy_above_hull_meV_per_atom": 68, "magnetic_order_without_4f_moments": "none"}, "run_times": {"this_property": ["Our DFT code, r²SCAN single point with Bader charges (40 atoms, 128 k-points): 51 s on 16 vCPUs (Intel Xeon)."]}}